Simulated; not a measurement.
{"formula": "LiErP4O12", "space_group": "C2/c", "property": "elastic stiffness", "method": {"name": "r²SCAN, from the stresses under strains of about 1% with the atoms relaxed, at 0 K", "program": "our DFT code", "known_error": "In our tests of r²SCAN on semiconductors and insulators without moments, the bulk modulus was typically 6% from the measured one (167 crystals), and the shear modulus 4%, mostly too high (57)."}, "notes": ["The constants are the independent ones, in Voigt's notation, with x along a and y in the plane of a and b.", "The first three moduli are a polycrystal's, as Hill's means of Reuss's and Voigt's bounds, and they give the sound speeds and the Debye temperature. The hydrostatic bulk modulus is a single crystal's, in the limit of zero pressure. The minimum conductivity is Cahill's estimate of what vibrations alone would carry in the same solid fully disordered, at high temperature, and isn't the crystal's.", "An elastically stable crystal can still have unstable vibrations.", "With 4f held in the core, any softening from those electrons' order or their response to a strain is left out. In our tests on 19 such crystals of trivalent lanthanides, eight of them elements, the bulk modulus was typically 4% from the measured one.", "The remaining notes are on the crystal's structure and ground state.", "Er is calculated as trivalent, with its 4f electrons held in the core, so their moment and levels are left out. Its PAW file is pslibrary's, regenerated with an added f projector that was set by agreement with VASP.", "The gap in r²SCAN is usually too narrow, but the 4f levels that are left out, above all Pr's and Tb's, can really lie inside a wide gap, and make the real one narrower still."], "caution": "The crystal's structure or ground state is in some doubt; see the notes after the results.", "structure": {"cell": {"a": 16.163, "b": 7.006, "c": 9.51, "beta": 125.93}, "sites": [["Li", "4e", 0, 0.2075, 0.25], ["Er", "4e", 0, 0.7039, 0.25], ["P", "8f", 0.1368, 0.051, 0.6155], ["P", "8f", 0.1453, 0.352, 0.1933], ["O", "8f", 0.0645, 0.0023, 0.4265], ["O", "8f", 0.0687, 0.4198, 0.2215], ["O", "8f", 0.1122, 0.2156, 0.6838], ["O", "8f", 0.1274, 0.3831, 0.0229], ["O", "8f", 0.1554, 0.1274, 0.2341], ["O", "8f", 0.2454, 0.076, 0.6494]], "relaxed_in": "r²SCAN", "starting_structure": "a calculated one from the Materials Project"}, "values": {"bulk_modulus_GPa": 61.6, "shear_modulus_GPa": 39.0, "young_modulus_GPa": 96.6, "poisson_ratio": 0.24, "elastically_stable": true, "elastic_constants_GPa": {"C11": 133, "C12": 37.1, "C13": 38.4, "C22": 144, "C23": 9.7, "C33": 120, "C44": 23.2, "C55": 42.1, "C66": 37.2, "C15": 13.7, "C25": -1.9, "C35": 14.1, "C46": 0.4}, "density_g_per_cm3": 3.73, "hydrostatic_bulk_modulus_GPa": 60.2, "bulk_modulus_bounds_GPa": [60.2, 63.0], "shear_modulus_bounds_GPa": [36.7, 41.3], "universal_anisotropy_index": 0.67, "bulk_over_shear_modulus": 1.58, "young_moduli_along_x_y_z_GPa": [110, 133, 106], "linear_compressibilities_along_x_y_z_per_TPa": [4.41, 5.29, 6.92], "longitudinal_sound_speed_km_per_s": 5.52, "transverse_sound_speed_km_per_s": 3.23, "mean_sound_speed_km_per_s": 3.58, "debye_temperature_K": 465, "minimum_lattice_thermal_conductivity_W_per_m_K": 1.3}, "ground_state": {"method": "r²SCAN", "program": "our DFT code", "energy_above_hull_meV_per_atom": 0, "magnetic_order_without_4f_moments": "none"}, "notes_on_the_results": {"notes": ["The remaining notes are on the crystal's structure and ground state.", "Learned potentials relaxed some other structures of this formula and put them higher, and DFT didn't calculate them, so one may still be lower."]}, "run_times": {"this_property": ["Our DFT code, r²SCAN relaxation in a fixed cell for the elastic constants, 9 runs (36 atoms, 45 k-points): from 20 s (5 steps) to 43 s (8 steps) on 16 vCPUs (AMD EPYC), summing to 4.7 min."]}}